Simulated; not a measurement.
{"formula": "SrSc2(SeO3)4", "space_group": "P-1", "property": "point defect", "of": {"defect": "interstitial Sr"}, "method": {"name": "r²SCAN supercell at one k-point, searched from several starting structures in PBEsol, corrected for its size, and set against HSE06's band edges", "program": "VASP 6.6.1, with our DFT code for the band edges and the permittivity, and pydefect 0.10.1 for the correction"}, "notes": ["Charges from +2 to 0 were calculated, in a supercell of 76 atoms whose images lie 10.6 Å apart. There, at one mean-value k-point, away from Γ, VASP relaxed seven defect structures with PBEsol, and then, with r²SCAN, the best at each charge that the defect held. A relaxation stops, often at its first step in the second functional, once it is predicted to gain under 4 meV more in the first or 8 meV in the second, and that gain is counted. One that runs out of steps may have up to 50 meV left. The size correction (after Kumagai and Oba) uses a static permittivity of 9 to 46 by axis.", "Only its likeliest places were calculated, so a lower one may have been missed. Only the nearest neighbours are listed, so longer bonds may be left out. HSE06 often makes so wide a gap too narrow, by a few tenths of an eV or, in the widest, by over 2 eV, so levels may lie further from one edge or both than is given, and one just inside the true gap may be missed. The edges' error also passes into the formation energies of charged states, and of those with a shallow or localised carrier.", "The remaining notes are on the crystal's structure and ground state.", "The gap in r²SCAN is typically 20 to 30% too narrow, by our tests."], "caution": "Some of these results are doubtful; see the notes after them.", "values": {"host_band_gap_eV": 5.63, "stable_charges": [2, 0], "further_charges_may_be_stable": true, "transition_levels": [{"charges": "+2/0", "above_valence_band_eV": 3.23, "below_conduction_band_eV": 2.4}], "formation_energy_with_fermi_level_at_valence_band_top_eV": {"+2": -1.93, "+1": 1.69, "0": 4.53}, "formation_energy_with_fermi_level_in_mid_gap_eV": 3.69, "growth_for_these_energies": {"favours_the_defect": "most", "chemical_potentials_from_elements_at_0_K_eV": {"Sr": -6.66}, "in_equilibrium_with": ["elemental Se", "solid Sc₂(SeO₃)₃ from the Materials Project", "solid Sr₃Sc₂(SeO₃)₆ (structure by analogy)", "solid Sc₂O₂(SeO₃) from OQMD"]}, "opposite_growth": {"chemical_potentials_from_elements_at_0_K_eV": {"Sr": -7.2}, "in_equilibrium_with": ["O₂ gas at 1000 K and 1 bar", "elemental Se", "solid Sc₂(SeO₃)₃ from the Materials Project", "solid Sr₃Sc₂(SeO₃)₆ (structure by analogy)"], "adds_to_formation_energy_eV": 0.54}, "capture_of_a_carrier": {"charge_before": 0, "captures": "hole", "zero_phonon_line_eV": 2.84, "relaxation_energy_eV": 0.96, "mean_phonon_energy_meV": 66, "huang_rhys_factor": null, "classical_barrier_to_nonradiative_capture_eV": 0.93, "emission_peak_if_radiative_eV": 1.89, "emission_width_at_300_K_eV": 0.64}}, "structure": {"cell": {"a": 5.323, "b": 7.026, "c": 7.769, "alpha": 85.86, "beta": 89.14, "gamma": 84.6}, "sites": [["Sr", "1a", 0, 0, 0], ["Sc", "1b", 0, 0, 0.5], ["Sc", "1e", 0.5, 0.5, 0], ["Se", "2i", 0.0111, 0.5472, 0.7337], ["Se", "2i", 0.478, 0.1924, 0.6921], ["O", "2i", 0.023, 0.7098, 0.5642], ["O", "2i", 0.1489, 0.6528, 0.8983], ["O", "2i", 0.2365, 0.9385, 0.2835], ["O", "2i", 0.2837, 0.0168, 0.6795], ["O", "2i", 0.3016, 0.4285, 0.2198], ["O", "2i", 0.4161, 0.2388, 0.9029]], "relaxed_in": "r²SCAN", "starting_structure": "a guess, made by putting other elements into another crystal's structure, and relaxing or resizing it with learned potentials"}, "ground_state": {"method": "r²SCAN", "program": "our DFT code", "energy_above_hull_meV_per_atom": 2, "magnetic_order": "none"}, "notes_on_the_results": {"notes": ["Aligned by the mean electrostatic potential, HSE06's valence-band top lies 0.58 eV below r²SCAN's, and its conduction-band bottom 0.51 eV above r²SCAN's, whose gap is 4.54 eV with the supercell's settings. Unless it is said below, a deep level stays put while those edges move, so its depth changes by that edge's shift.", "The level (+2/0) takes more than one electron at once (negative U), and there the charge +1 lies 0.39 eV higher.", "At a charge of +2, it has 7 O at 2.37 to 2.69 Å, and 4 O atoms have moved 0.6 to 0.7 Å off their sites. At a charge of 0, it has 6 O at 2.25 to 2.59 Å, and one O atom has moved 1.2 Å away from it.", "These energies put the crystal 2 meV per atom above its competing phases of other formulas, which is within the functional's error, so it is taken as level with them, which narrows the chemical potentials' range or fixes them. From its element at 0 K, whatever else that would form, it costs 6.66 eV less.", "At a charge of 0 the defect can capture a hole from the valence-band top, which frees 2.84 eV. The atoms then move, by 4.1 amu^½ Å in mass-weighted distance, and give 0.96 eV to phonons, so the emission peaks at 1.89 eV. Of that relaxation, 0.36 eV is the correction for the cell's size, mostly for the ions' polarisation beyond it. The motion and its forces are only those within the cell. By the forces that set off that motion, the phonons' mean energy is 66 meV, and so the Huang–Rhys factor is 14. That makes the band 0.59 eV wide at half its height in the cold, and 0.64 eV at 300 K. The two states' parabolas cross 0.93 eV up, which is the classical barrier to capture without light. Any error in HSE06's gap passes into these energies. This capture is at the level (+1/0), 2.84 eV above the valence-band top and 2.79 eV below the conduction-band bottom. That isn't among the levels above, since the state at a charge of +1 misses being stable by 0.39 eV where it comes nearest. In that state, with one unpaired electron and 55% of the atoms' spin on one Se, it has 6 O at 2.34 to 2.62 Å, and one O atom has moved 1.1 Å away from it. Stiff modes rule the phonons' mean energy, and far softer ones the atoms' motion, so that Huang–Rhys factor can't be trusted. The hole is taken from its band's edge, though by this method it first traps itself in this crystal, by 0.83 eV, which would lower the zero-phonon line by as much. In our tests in GaN, this method's emission peaks were 0.15 to 0.9 eV too low.", "No run was made at a negative charge, since the search stops where PBEsol shows no level of the defect's own for more electrons, so such a state isn't ruled out.", "O₂ is taken as no richer than at 1000 K and 1 bar, and all else is at 0 K. With the Fermi level less than 0.97 eV above the valence-band top its energy is below zero, so it would form until it had pushed the Fermi level back."], "on_the_method": {"known_error": "This sort of defect wasn't checked systematically, but donors' levels deeper than 0.1 eV were 0.4 eV from measured ones on average, and anion vacancies' 0.6 eV; formation energies were 0.5 eV off for Schottky and Frenkel pairs, nearly all in halides, and a like calculation of neutral oxygen vacancies was 0.8 eV off."}}, "run_times": {"this_property": ["Our DFT code, r²SCAN single point (19 atoms, 36 k-points): 10 s on 4 vCPUs (Intel Xeon).", "Our DFT code, HSE06 single point with band energies (19 atoms, 24 k-points, bands at 4 k-points): 1.9 min on 16 vCPUs (AMD EPYC).", "Our DFT code, r²SCAN single point with band energies (19 atoms, 64 k-points, bands at 4 k-points): 9 s on 16 vCPUs (AMD EPYC).", "Our DFT code, r²SCAN DFPT Γ-point phonons, permittivity and Born charges with their ground state (19 atoms, 36 k-points, further k-points of its own for the field's response): 46 s on 16 vCPUs (AMD EPYC).", "pydefect, finite-size charge corrections, 9 runs: 3 to 5 s each on 4 vCPUs (AMD EPYC), summing to 31 s.", "Its runs, timed or not, include those on the perfect crystal, and any on an element, but not those behind its hull of competing phases."]}}